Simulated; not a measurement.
{"formula": "Pt2Cu5Au2", "space_group": "C2/m", "property": "relaxed structure and formation energy", "method": {"name": "r²SCAN", "program": "dft", "known_error": "On alloys and other crystals with few anions or none in our tests, it missed measured formation enthalpies by 0.05 eV per atom and volumes by 1.5% on average. Its competing phases and elements may have used any of our builds. Put on one zero, their energies agreed within 0.13 meV per atom in nine of ten, but about one magnetic run in fifty ended in another state."}, "notes": ["A learned potential took the relaxation's first steps, and DFT finished it. No distortion of lower symmetry was looked for, except any that an order of spins or orbitals brings, so the crystal may be unstable against one.", "The values with spin–orbit coupling rest on a further run, with no atom moved. All the others leave it out.", "The hull is built from a list of measured and predicted phases of these elements, in the same method. Most of those were relaxed by a learned potential and then loosely by DFT, which in a few left the potential's cell as it was.", "In our tests the cohesive energies of 22 transition metals missed by 0.4 eV per atom on average, and a compound carries its elements' errors in proportion.", "The states at the Fermi level are averaged over about 0.1 eV.", "A label such as Cu1 counts that element's sites, in the structure's order.", "The formation energy is relative to fcc Pt, fcc Cu and fcc Au.", "Our list of phases has no other structure of this formula, so none was compared."], "structure": {"cell": {"a": 11.304, "b": 3.858, "c": 5.969, "beta": 108.45}, "sites": [["Pt", "4i", 0.4393, 0, 0.6809], ["Cu", "2a", 0, 0, 0], ["Cu", "4i", 0.2179, 0, 0.3199], ["Cu", "4i", 0.3361, 0, 0.0048], ["Au", "4i", 0.1227, 0, 0.6795]], "relaxed_in": "r²SCAN", "before_relaxation": {"source": "a calculated one from the Alexandria database", "space_group": "C2/m", "cell": {"a": 11.362, "b": 3.895, "c": 6.082, "beta": 107.97}, "sites": [["Pt", "4i", 0.4394, 0, 0.6804], ["Cu", "2a", 0, 0, 0], ["Cu", "4i", 0.2179, 0, 0.3201], ["Cu", "4i", 0.3361, 0, 0.0044], ["Au", "4i", 0.1223, 0, 0.6785]]}}, "values": {"formation_energy_eV_per_atom": -0.095, "energy_above_hull_meV_per_atom": 38, "cohesive_energy_eV_per_atom": 4.28, "band_gap_eV": 0.0, "states_at_fermi_level_per_eV_per_atom": 0.29, "unenhanced_sommerfeld_coefficient_mJ_per_K2_per_mol_of_atoms": 0.68, "density_g_per_cm3": 14.82, "volume_Å3_per_atom": 13.72, "magnetic_order": "none", "formation_energy_with_spin_orbit_eV_per_atom": -0.093, "band_gap_with_spin_orbit_eV": 0.0, "states_at_fermi_level_with_spin_orbit_per_eV_per_atom": 0.29, "dimensions_of_bonding": 3, "is_polar": false, "nearest_neighbours_Å": {"Pt–Cu": 2.55, "Cu–Au": 2.57, "Cu–Cu": 2.6}, "neighbours": {"Pt": "7 Cu at 2.55 to 2.74 Å, 4 Au (2 at 2.81 and 2 at 2.83 Å) and 1 Pt at 2.90 Å [cuboctahedron]", "Cu1": "6 Cu (2 at 2.60 and 4 at 2.68 Å), 4 Pt at 2.64 Å and 2 Au at 2.69 Å [cuboctahedron]", "Cu2": "6 Cu at 2.60 to 2.81 Å, 3 Pt (2 at 2.62 and 1 at 2.74 Å) and 3 Au (2 at 2.64 and 1 at 2.69 Å) [cuboctahedron]", "Cu3": "2 Pt at 2.55 and 2.64 Å, 3 Au (1 at 2.57 and 2 at 2.63 Å) and 7 Cu at 2.63 to 2.73 Å [cuboctahedron]", "Au": "7 Cu at 2.57 to 2.69 Å, 4 Pt (2 at 2.81 and 2 at 2.83 Å) and 1 Au at 2.92 Å [cuboctahedron]"}, "lowest_mixture_of_other_formulas": [{"formula": "PtCu2Au", "space_group": "Cmmm", "share_of_atoms": 0.444, "formation_energy_eV_per_atom": -0.135, "structure_is_from": "Alexandria"}, {"formula": "PtCu3Au2", "space_group": "Cmmm", "share_of_atoms": 0.333, "formation_energy_eV_per_atom": -0.112, "structure_is_from": "Alexandria"}, {"formula": "PtCu3", "space_group": "Pm-3m", "share_of_atoms": 0.222, "formation_energy_eV_per_atom": -0.158, "structure_is_from": "the Materials Project"}], "energy_above_that_mixture_meV_per_atom": 38}, "notes_on_the_results": {"notes": ["No lower state came from starting with parallel spins."]}, "run_times": {"relaxation_and_ground_state": ["The learned potential PET-MAD, first guess at the structure, which DFT may not use (9 atoms): 17 s on 4 vCPUs (AMD EPYC).", "r²SCAN single point, 2 runs (9 atoms): 8 s (270 k-points, light settings) and 9 s (72 k-points, spin-polarised) on 4 vCPUs (AMD EPYC).", "r²SCAN single point, 3 runs (9 atoms): from 7 s to 11 s (both of those: 270 k-points, spin-polarised, light settings) on 16 vCPUs (AMD EPYC), summing to 28 s.", "r²SCAN relaxation, 2 runs (9 atoms): 14 s (360 k-points, 6 steps) and 20 s (784 k-points, 4 steps) on 16 vCPUs (AMD EPYC).", "r²SCAN single point with band energies (9 atoms, 360 k-points, bands at 488 k-points): 15 s on 16 vCPUs (AMD EPYC).", "r²SCAN single point with density of states (9 atoms, 240 k-points, 1,920-point k-mesh for the density of states): 11 s on 16 vCPUs (AMD EPYC).", "r²SCAN+SOC single point with density of states (9 atoms, 240 k-points, 1,920-point k-mesh for the density of states): 71 s on 16 vCPUs (AMD EPYC).", "Together these used 45 vCPU-minutes."]}}